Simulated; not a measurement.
{"material": "amorphous SiO₂", "defect": "Y in place of Si", "method": "These results are calculated by density functional theory, in the hybrid HSE06 unless a key names another functional. The film is modelled by 6 periodic cells, with no surface, which were chosen from 12 for a low energy, a wide gap and few dangling bonds. First the learned potential PET-MAD-S 1.6 quenched them from the melt at about 80 K/ps, with springs to keep hot anions from pairing. r²SCAN then aged each by keeping whichever of over 100 local disturbances lowered it, and r²SCAN+rVV10 relaxed it to zero stress. Plain r²SCAN then relaxed its atoms once more. Each site is a random Si atom of a cell. The film only relaxes about the defect, and isn't melted or annealed with it, so an impurity that was there during growth may be bonded otherwise. Our plane-wave PAW DFT code relaxed each charge at fixed volume and spin, first in r²SCAN (500 eV) from distorted starts and from the neighbouring charges' structures, and then in HSE06 (450 eV) from the best of those, at the k-point (¼, ¼, ¼), with Γ too for the band edges. Spin–orbit coupling and zero-point motion are left out. Charged cells have Kumagai and Oba's correction, and vertical levels that of Gake et al., both in our own code, with the film's dielectric constants from perturbation theory in r²SCAN, at Γ in one to three of its cells.", "known_error": "In our tests, mostly on vacancies, H and main-group guests in oxides and nitrides, a site's thermodynamic level in HSE06 moved by 0.05 eV in VASP at the same structures (root mean square), by 0.2 in a cell four times as large, and by 0.2 with 60% more starts, which moved a mean of six sites by 0.1. Most hardly moved, and a few by 1 eV or more. Those starts moved HSE06's vertical levels by 0.4 eV, and formation energies in both HSE06 and r²SCAN by 0.2, apart from two sites in Si₃N₄. Where we compared them, HSE06's gaps of such cells lay from about 1.5 eV under measured ones (SiO₂ and AlN) to about 1 over (Nb₂O₅), so whether a level near an edge is in a real film's gap isn't settled.", "check_against_measurements": "In HSE06, eleven vertical levels in amorphous oxides were 0.9 eV from measured absorption, photoemission and detrapping energies (root mean square), which misses our bar of 0.6, though an absorption also has the attraction that these leave out. The error in a change was 1.2 eV, against 2.1 for predicting none. HSE06's thermodynamic levels in two silicate glasses failed against redox potentials in melts: under 80% of pairs were in order, and changes were worse than predicting none. A melt compensates each charge and these cells don't, and the errors follow the defect's charge, by about 1 eV for each unit.", "warnings": ["Some of these results are doubtful; see the notes after them."], "definitions": "A level is the Fermi level at which two relaxed charges are equal in energy, whatever barrier lies between them. A vertical level keeps the atoms of its first charge, and has no attraction between electron and hole. Each method's edges are its own highest filled and lowest empty levels of the same cell with nothing added. They can be tail states, and they and the film's own traps can lie on the miscoordinated atoms that a fast quench leaves. U is the level at which a charge gains an electron less that at which it loses one. It is given only at sites where every carrier is on or beside the defect, and the spin on the Y changes in both steps with no bond between anions made or broken, so its mean needn't be the difference of the mean levels. A carrier counts as spread if under about half of it lies in a sphere of 15 atoms' volume. So small a cell can't hold a shallow, hydrogen-like state. A state with no unpaired electron is spin-restricted. Each method has its own state of each charge, which is the lowest that it found, except that one with a spread carrier has to be 0.7 eV lower to count, and one with a carrier trapped elsewhere 0.5 eV. Charges that weren't tried can be lower, as the film itself can trap further carriers. A bond is any contact within 0.45 Å of the covalent radii's sum that no third atom bridges at over 80°. Formation energies have the Fermi level at the method's own valence edge, and exchange atoms with hcp Y and Si. They leave out what the glass itself gained, where undoing the defect shows a gain. If the Y held all the change, its formal valence would be the charge plus 4. An atom's spin or share is that in its Voronoi cell.", "charges_tried": ["0", "−1"], "site": "1 of 6", "place_angstrom": [8.43, 8.43, 2.76], "bonds_of_the_Si_that_was_there_in_r2scan": "O at 1.59, O at 1.60, O at 1.60, O at 1.61 Å", "the_host_cells_atoms_by_number_of_bonds_in_r2scan": {"O": {"2": 72}, "Si": {"4": 36}}, "structure_before_relaxing_made_from_the_r2scan_host": {"lattice_angstrom": [[11.376, -0.183, 0.083], [-0.183, 11.779, 0.377], [0.083, 0.377, 11.96]], "positions_angstrom": {"O1": [1.97, 9.82, 11.91], "O2": [2.3, 9.64, 4.19], "O3": [10.48, 2.21, 10.49], "O4": [1.3, 4.61, 3.98], "O5": [5.87, 3.27, 6.01], "O6": [4.55, 8.43, 3.78], "O7": [4.61, 11.02, 4.01], "O8": [11.03, 9.3, 10.87], "O9": [1.16, 7.24, 3.78], "O10": [1.61, 10.75, 9.49], "O11": [3.93, 6.27, 11.7], "O12": [4.97, 10.13, 6.44], "O13": [10.45, 5.49, 7.13], "O14": [9.49, 6.19, 12.12], "O15": [6.29, 6.56, 4.25], "O16": [8.74, 8.62, 4.32], "O17": [3.85, 6.69, 9.14], "O18": [0.23, 9.35, 2.57], "O19": [5.28, 1.68, 1.22], "O20": [6.49, 10.69, 10.13], "O21": [9.2, 9.83, 6.56], "O22": [8.81, 4.47, 2.39], "O23": [4.32, 10.02, 8.95], "O24": [0.41, 2.1, 4.07], "O25": [6.4, 5.69, 6.76], "O26": [2.71, 11.08, 7.15], "O27": [5.01, 6.68, 1.91], "O28": [6.47, 3.86, 8.61], "O29": [10.86, 10.85, 0.69], "O30": [0.01, 9.15, 5.22], "O31": [6.12, 5.9, 10.27], "O32": [1.33, 6.48, 8.06], "O33": [1.57, 1.25, 7.79], "O34": [4.58, 4.18, 1.63], "O35": [8.68, 10.7, 11.4], "O36": [2.53, 0.57, 12.23], "O37": [7.26, 2.81, 3.79], "O38": [0.4, 1.68, 1.44], "O39": [8.39, 0.94, 9.36], "O40": [8.34, 3.88, 6.79], "O41": [9.13, 7.06, 2.36], "O42": [0.98, 3.34, 6.29], "O43": [11.14, 4.56, 11.08], "O44": [3.51, 9.99, 1.9], "O45": [5.22, 8.38, 10.73], "O46": [10.27, 3.97, 5.01], "O47": [10.62, 11.44, 3.35], "O48": [2.98, 8.46, 7.41], "O49": [6.85, 8.41, 2.46], "O50": [8.49, 4.7, 10.19], "O51": [8.59, 6.02, 5.35], "O52": [1.84, 8.19, 9.87], "O53": [10.85, 8.11, 7.69], "O54": [10.34, 6.46, 9.56], "O55": [6.0, 0.86, 5.24], "O56": [10.48, 1.89, 7.87], "O57": [2.49, 5.82, 1.98], "O58": [6.36, 3.37, 11.1], "O59": [7.77, 2.43, 1.17], "O60": [2.82, 2.29, 1.79], "O61": [9.56, 1.97, 2.91], "O62": [0.11, 10.85, 7.28], "O63": [9.08, 9.69, 2.03], "O64": [10.58, 11.65, 9.97], "O65": [0.95, 3.55, 8.92], "O66": [7.04, 0.82, 11.59], "O67": [11.23, 5.51, 2.11], "O68": [4.67, 2.54, 3.69], "O69": [4.29, 10.86, 11.42], "O70": [7.08, 10.49, 5.05], "O71": [1.66, 2.88, 11.32], "O72": [7.17, 8.11, 6.27], "Si73": [10.99, 1.27, 2.9], "Si74": [2.52, 7.44, 8.6], "Si75": [9.83, 5.47, 10.72], "Si76": [10.29, 10.69, 11.25], "Si77": [1.83, 1.63, 0.7], "Si78": [5.08, 9.95, 10.34], "Si79": [6.75, 4.14, 7.05], "Si80": [5.96, 2.37, 4.67], "Si81": [9.43, 4.84, 6.08], "Si82": [3.73, 9.78, 3.46], "Si83": [5.6, 11.08, 5.29], "Si84": [8.33, 2.94, 2.59], "Si85": [7.11, 6.62, 5.65], "Si86": [11.09, 6.58, 8.14], "Si87": [2.96, 10.51, 0.49], "Si88": [1.41, 11.43, 8.04], "Si89": [4.35, 2.66, 2.11], "Si90": [10.75, 9.39, 6.72], "Si91": [0.4, 3.38, 10.44], "Si92": [3.75, 9.9, 7.46], "Si93": [4.8, 6.82, 10.46], "Si94": [0.4, 3.55, 4.8], "Si95": [1.25, 9.54, 10.5], "Si96": [0.92, 8.83, 3.95], "Si97": [9.98, 1.26, 9.28], "Si98": [6.57, 1.88, 0.26], "Si99": [9.66, 5.68, 1.75], "Si100": [1.19, 5.85, 2.94], "Si101": [0.66, 2.57, 7.66], "Si102": [8.03, 9.31, 5.59], "Si103": [5.67, 7.51, 3.1], "Si104": [7.53, 11.69, 10.82], "Si105": [10.56, 10.31, 2.19], "Si106": [3.94, 5.63, 1.33], "Si107": [6.88, 4.48, 10.05], "Y108": [8.43, 8.43, 2.76]}}, "gap_in_hse06_ev": 7.56, "gap_in_r2scan_ev": 6.42, "levels": [{"charges": "0/−1", "above_valence_edge_in_hse06_ev": 2.77, "below_conduction_edge_in_hse06_ev": 4.79, "above_valence_edge_in_r2scan_ev": 2.1, "notes_on_hse06": ["Here the spin changes on the atoms beside the Y, and hardly on the Y itself."]}], "vertical_levels": [{"from_charge": "0", "to_charge": "−1", "above_valence_edge_in_hse06_ev": 5.05, "below_conduction_edge_in_hse06_ev": 2.51}, {"from_charge": "−1", "to_charge": "0", "above_valence_edge_in_hse06_ev": 1.03, "below_conduction_edge_in_hse06_ev": 6.54}], "states_in_hse06": [{"charge": "0", "unpaired_electrons": 1, "carriers": "on or beside the defect", "lowest_of_the_charges_tried_at_fermi_levels": "below 2.77 eV", "formation_energy_in_r2scan_ev": 2.39, "bonds_of_the_added_Y": "O at 2.04, O at 2.05, O at 2.19, O at 2.20, O at 2.65 Å", "atoms_with_most_spin": [{"atom": "O16", "spin": 0.53, "from_the_added_atom_angstrom": 2.2, "bonds": "Si at 1.62, Y at 2.20 Å"}, {"atom": "O63", "spin": 0.43, "from_the_added_atom_angstrom": 2.2, "bonds": "Si at 1.62, Y at 2.19 Å"}], "other_minima": [{"uncorrected_energy_over_this_in_hse06_ev": 0.75, "unpaired_electrons": 1}], "unpaired_electrons_tried_in_either_method": [1], "starts": {"HSE06": 3, "r²SCAN": 10}, "largest_force_ev_per_angstrom": 0.011, "relaxed_positions_of_atoms_that_moved_over_0.15_angstrom": {"O1": [2.0, 10.01, 11.84], "O2": [2.19, 9.47, 4.06], "O4": [1.34, 4.75, 4.09], "O5": [5.86, 3.41, 5.93], "O6": [4.68, 8.66, 3.8], "O7": [4.32, 11.13, 4.22], "O8": [11.05, 9.29, 11.02], "O9": [1.12, 7.17, 3.27], "O10": [1.43, 10.59, 9.28], "O11": [4.07, 6.53, 11.92], "O14": [9.38, 5.89, 12.09], "O15": [6.31, 6.62, 4.09], "O16": [8.35, 8.88, 3.75], "O17": [3.72, 6.51, 9.32], "O18": [-0.03, 9.35, 2.58], "O21": [9.24, 9.9, 6.05], "O22": [8.58, 4.38, 2.44], "O23": [4.26, 10.28, 9.01], "O24": [0.53, 2.26, 4.07], "O25": [6.43, 5.85, 6.65], "O26": [2.67, 10.91, 7.02], "O27": [4.18, 6.44, 2.62], "O28": [6.38, 3.98, 8.52], "O29": [10.8, 10.9, 0.82], "O30": [0.0, 8.75, 5.15], "O32": [1.2, 6.65, 8.12], "O33": [1.54, 1.11, 7.61], "O34": [4.6, 4.14, 1.48], "O35": [8.7, 10.56, 11.54], "O36": [2.59, 0.71, 12.09], "O37": [7.3, 2.55, 3.85], "O39": [8.48, 0.89, 9.49], "O41": [9.27, 6.96, 2.18], "O43": [11.19, 4.65, 10.78], "O44": [3.46, 10.2, 1.94], "O45": [5.24, 8.37, 10.52], "O47": [10.98, 11.57, 3.51], "O48": [3.14, 8.39, 7.62], "O49": [6.16, 7.92, 1.75], "O50": [8.48, 4.67, 10.01], "O52": [1.88, 8.16, 10.04], "O53": [10.61, 8.21, 7.65], "O54": [10.19, 6.61, 9.57], "O55": [5.78, 0.93, 5.41], "O57": [2.16, 5.3, 1.62], "O58": [6.48, 3.25, 11.01], "O59": [7.8, 2.28, 1.2], "O62": [0.08, 10.78, 6.98], "O63": [8.9, 10.4, 2.4], "O65": [1.12, 3.37, 8.91], "O67": [11.06, 5.04, 2.14], "O69": [4.41, 10.83, 11.52], "O70": [6.95, 10.71, 4.97], "O71": [1.73, 3.07, 11.37], "O72": [7.24, 8.24, 5.96], "Si73": [11.13, 1.4, 2.93], "Si74": [2.49, 7.4, 8.74], "Si79": [6.72, 4.28, 6.98], "Si83": [5.46, 11.16, 5.38], "Si85": [7.14, 6.71, 5.46], "Si86": [10.96, 6.71, 8.15], "Si88": [1.34, 11.3, 7.83], "Si90": [10.68, 9.32, 6.48], "Si96": [0.82, 8.66, 3.77], "Si99": [9.56, 5.48, 1.74], "Si100": [1.07, 5.64, 2.76], "Si102": [7.94, 9.48, 5.19], "Si103": [5.37, 7.42, 3.03], "Si105": [10.52, 10.51, 2.39], "Si106": [3.74, 5.51, 1.4], "Y108": [8.11, 8.53, 1.59]}}, {"charge": "−1", "unpaired_electrons": 0, "lowest_of_the_charges_tried_at_fermi_levels": "above 2.77 eV", "formation_energy_in_r2scan_ev": 4.48, "correction_included_in_hse06_ev": 0.27, "bonds_of_the_added_Y": "O at 2.05, O at 2.07, O at 2.10, O at 2.12 Å", "unpaired_electrons_tried_in_either_method": [0], "starts": {"HSE06": 2, "r²SCAN": 8}, "largest_force_ev_per_angstrom": 0.013, "relaxed_positions_of_atoms_that_moved_over_0.15_angstrom": {"O2": [1.94, 9.82, 3.99], "O3": [10.69, 2.17, 10.47], "O4": [1.29, 4.94, 4.12], "O6": [4.11, 8.44, 3.97], "O7": [4.39, 11.01, 4.19], "O9": [1.09, 7.39, 3.29], "O10": [1.53, 10.66, 9.35], "O11": [4.13, 6.55, 11.93], "O14": [9.4, 5.67, 12.08], "O15": [6.16, 6.82, 4.37], "O16": [8.48, 8.59, 4.23], "O17": [3.77, 6.53, 9.34], "O18": [-0.3, 9.43, 2.58], "O21": [9.18, 9.91, 6.41], "O22": [8.57, 4.47, 2.49], "O23": [4.27, 10.18, 9.02], "O24": [0.59, 2.43, 3.91], "O26": [2.68, 10.88, 7.05], "O27": [4.42, 6.26, 2.63], "O30": [-0.09, 8.88, 5.19], "O33": [1.62, 1.14, 7.58], "O34": [4.44, 4.05, 1.38], "O36": [2.57, 0.64, 12.05], "O37": [7.32, 2.57, 3.84], "O38": [0.43, 1.89, 1.26], "O41": [9.1, 7.05, 1.9], "O43": [11.26, 4.59, 10.73], "O44": [3.47, 10.15, 1.94], "O45": [5.33, 8.37, 10.55], "O47": [11.06, 11.7, 3.37], "O48": [3.13, 8.34, 7.58], "O49": [5.98, 8.33, 2.15], "O50": [8.51, 4.6, 9.95], "O54": [10.22, 6.55, 9.59], "O55": [5.83, 0.87, 5.32], "O57": [2.16, 5.51, 1.68], "O58": [6.47, 3.28, 11.05], "O60": [2.85, 2.1, 1.83], "O61": [9.68, 2.07, 2.88], "O62": [0.1, 10.81, 7.08], "O63": [8.86, 10.73, 2.26], "O65": [1.18, 3.39, 8.83], "O67": [11.03, 5.26, 2.19], "O69": [4.43, 10.81, 11.51], "O71": [1.85, 3.02, 11.28], "O72": [7.2, 8.2, 6.4], "Si73": [11.17, 1.51, 2.82], "Si74": [2.52, 7.36, 8.73], "Si75": [9.82, 5.34, 10.59], "Si82": [3.48, 9.85, 3.52], "Si88": [1.39, 11.32, 7.89], "Si91": [0.58, 3.38, 10.33], "Si94": [0.44, 3.76, 4.81], "Si96": [0.65, 8.87, 3.76], "Si99": [9.5, 5.56, 1.7], "Si100": [1.04, 5.86, 2.79], "Si103": [5.22, 7.49, 3.25], "Si105": [10.42, 10.68, 2.26], "Si106": [3.75, 5.51, 1.4], "Y108": [8.03, 8.77, 2.21]}}], "notes_on_the_results": {"warnings": ["HSE06 often shares a hole between two O in silica, as at five of our six sites of Al there, where spin resonance finds it on one."]}}